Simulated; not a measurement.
{"formula": "Pd3CuAl2", "space_group": "P4/mmm", "property": "electric field gradients and quadrupole couplings", "method": {"name": "r²SCAN", "program": "our DFT code", "known_error": "In our tests on 74 crystals, 83 quadrupole couplings of various elements lay typically 10% from the measured ones, and within 25% four times in five, though small ones can be far off."}, "notes": ["The gradients are for atoms at rest. Vzz is the tensor's principal value of largest size. A coupling is the size of eQVzz/h, for the isotope's tabulated quadrupole moment Q (Stone, IAEA, INDC(NDS)-0833, 2021). A site's number counts its element's sites in the structure's order."], "caution": "Some of these results are doubtful; see the notes after them.", "values": {"sites": {"Pd1": {"Vzz_1e21_V_per_m2": -1.25, "asymmetry": 0.0, "isotope": "105Pd", "quadrupole_coupling_size_MHz": 20.0, "highest_NQR_line_MHz": 6.0}, "Pd2": {"Vzz_1e21_V_per_m2": -0.07, "asymmetry": 0.0, "isotope": "105Pd", "quadrupole_coupling_size_MHz": 1.13, "highest_NQR_line_MHz": 0.338}, "Cu": {"Vzz_1e21_V_per_m2": 0.4, "asymmetry": 0.0, "Vzz_axis": "along c (towards a neighbouring Al)", "isotope": "63Cu", "quadrupole_coupling_size_MHz": 2.13, "highest_NQR_line_MHz": 1.06}, "Al": {"Vzz_1e21_V_per_m2": 0.04}}}, "structure": {"cell": {"a": 3.045, "c": 8.935}, "sites": [["Pd", "1a", 0, 0, 0], ["Pd", "2g", 0, 0, 0.3311], ["Cu", "1d", 0.5, 0.5, 0.5], ["Al", "2h", 0.5, 0.5, 0.1739]], "relaxed_in": "r²SCAN", "starting_structure": "a calculated one from the Alexandria database"}, "ground_state": {"method": "r²SCAN", "program": "our DFT code", "energy_above_hull_meV_per_atom": 30, "magnetic_order": "none"}, "notes_on_the_results": {"notes": ["By Löwdin's projections, Cu's d orbitals hold 9.79 electrons, and dxy + dx²−y² − (dxz + dyz)/2 − dz² is +0.03, with z along the axis of Vzz. These counts move charge from anions to cations, so they compare only between sites with like neighbours, and to about 0.03 electron. A positive imbalance makes Vzz more positive, but uneven p orbitals, which aren't counted, often outweigh it.", "The gradient at Pd1 and Pd2 is what is left of large parts that cancel. In our repeats of gradients over 0.3 × 10²¹ V/m² that passed our other checks, our DFT code's and VASP's sizes differed by over a quarter at 3 of 36 sites of Pd and 12 of 55 of Pt.", "At Pd1, Pd2 and Al, a coarser mesh of k-points may change the gradient by up to a quarter, or by 0.04 × 10²¹ V/m² where it is small.", "At Al the asymmetry comes out as 0.00, and 27Al's coupling and highest NQR line as 0.129 and 0.039 MHz. Only Vzz is given as a value, and it shows only that the gradient is near zero, since in a metal so small a one may be mostly the k-mesh's noise."]}, "run_times": {"this_property": ["Our DFT code, r²SCAN single point with electric field gradients (6 atoms, 4,704 k-points): 10 s on 16 vCPUs (AMD EPYC).", "Our DFT code, r²SCAN single point with electric field gradients (6 atoms, 2,250 k-points): 19 s on 4 vCPUs (AMD EPYC).", "Our DFT code, r²SCAN single point (6 atoms, 968 k-points): 13 s on 4 vCPUs (AMD EPYC).", "Together these used 4.8 vCPU-minutes."]}}